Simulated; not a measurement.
{"formula": "Bi2AuF12", "space_group": "P-1", "property": "electronic permittivity and Born charges", "method": {"name": "HSE06 perturbation theory, with the ions held, on the structure from r²SCAN+rVV10, in its magnetic order", "program": "dft", "known_error": "In our tests of HSE06 on 15 magnetic insulators, beside four in which it gave no value or didn't finish, the electronic permittivity was typically 6% from the measured one, and no crystal's mean error was much over 10%, except in two compounds of Eu, whose values were 20 and 51% too high, but no tested crystal was made of layers or chains or had a moment on a 4d or 5d metal."}, "notes": ["The indices and the reflectance, at normal incidence, hold well below the gap and above the vibrations, and the polarisability is by Clausius and Mossotti's relation. A single permittivity is a mean over directions, and the single index and the reflectance follow from the mean electronic permittivity. The principal indices are listed lowest first, and the birefringence is their spread.", "Tensors have x along a and y in the plane of a and b, and a Born tensor is that of the atom at its site's listed position, with a row for each direction of the field. An element's sites are numbered in the structure's order.", "The structure's stability wasn't tested in HSE06.", "The values leave out spin–orbit coupling.", "The remaining notes are on the crystal's structure and ground state.", "Without a U, the gap in r²SCAN+rVV10 of a compound with moments on an open d shell can be several times too narrow.", "With spin–orbit coupling a gap in r²SCAN+rVV10 is usually too narrow, so it needn't be nearer the real one than the gap without.", "r²SCAN+rVV10 can choose the wrong magnetic order, or give one to a crystal that really has none."], "caution": "Some of these results are doubtful; see the notes after them.", "structure": {"cell": {"a": 5.03, "b": 5.35, "c": 8.632, "alpha": 79.04, "beta": 90.68, "gamma": 72.26}, "sites": [["Bi", "2i", 0.2401, 0.5388, 0.7165], ["Au", "1a", 0, 0, 0], ["F", "2i", 0.1764, 0.3076, 0.933], ["F", "2i", 0.1412, 0.2727, 0.6159], ["F", "2i", 0.1502, 0.2304, 0.2805], ["F", "2i", 0.3148, 0.7701, 0.875], ["F", "2i", 0.3471, 0.7597, 0.5339], ["F", "2i", 0.3637, 0.6853, 0.2197]], "relaxed_in": "r²SCAN+rVV10", "starting_structure": "a guess, made by putting other elements into another crystal's structure, and relaxing or resizing it with learned potentials"}, "values": {"electronic_permittivity": 2.8, "refractive_index": 1.67, "principal_refractive_indices": [1.626, 1.681, 1.716], "birefringence": 0.09, "reflectance_below_the_gap": 0.064, "electronic_polarisability_Å3_per_formula_unit": 19.4, "electronic_permittivity_tensor": [[2.77, -0.04, -0.08], [-0.04, 2.93, -0.06], [-0.08, -0.06, 2.72]], "born_charges_e": [{"site": "Bi", "mean": 4.28, "tensor": [[4.09, 0.05, -0.49], [0.3, 4.19, 0.06], [0.11, 0.28, 4.57]]}, {"site": "Au", "mean": 2.36, "tensor": [[2.27, 0.21, -0.45], [-0.04, 2.95, 0.28], [-0.66, 0.07, 1.87]]}, {"site": "F1", "mean": -1.04, "tensor": [[-1.01, -0.55, 0.62], [-0.53, -1.08, 0.61], [0.37, 0.38, -1.03]]}, {"site": "F2", "mean": -0.83, "tensor": [[-0.78, -0.19, -0.09], [-0.15, -0.76, -0.06], [-0.22, -0.25, -0.94]]}, {"site": "F3", "mean": -0.78, "tensor": [[-0.82, 0.1, 0.05], [0.19, -0.82, -0.09], [-0.1, -0.01, -0.7]]}, {"site": "F4", "mean": -1.08, "tensor": [[-0.69, 0.12, 0.12], [0.04, -1.56, -0.86], [0.05, -0.58, -0.99]]}, {"site": "F5", "mean": -0.84, "tensor": [[-0.7, 0, 0.16], [-0.06, -0.68, 0.09], [0.26, 0.1, -1.13]]}, {"site": "F6", "mean": -0.9, "tensor": [[-1.21, 0.36, -0.15], [0.24, -0.76, 0.11], [-0.14, 0.04, -0.72]]}]}, "ground_state": {"method": "r²SCAN+rVV10", "program": "dft", "energy_above_hull_meV_per_atom": 78, "magnetic_order": "antiferromagnetic"}, "notes_on_the_results": {"notes": ["Where the gap without exact exchange is narrow or closed, as it is here, HSE06's electronic permittivity can be far off. In our test on PbS, as HSE06 relaxed it, it was 24% too low.", "The remaining notes are on the crystal's structure and ground state.", "The ground state's band edges weren't searched for again with spin–orbit coupling, so its gap with that may be too wide."]}, "run_times": {"this_property": ["HSE06 single point (30 atoms, 24 k-points, spin-polarised): 1.8 min on 16 vCPUs (Intel Xeon).", "HSE06 DFPT permittivity and Born charges with their ground state (30 atoms, 24 k-points, further k-points of its own for the field's response, spin-polarised): 30 min on 32 vCPUs (Intel Xeon).", "Together these used 16 vCPU-hours."]}}